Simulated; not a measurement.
{"formula": "NdNiGe2", "space_group": "Cmcm", "property": "optical response and colour of a metal", "method": {"name": "r²SCAN", "program": "our DFT code", "known_error": "In our tests on 21 metals, its reflectance near 633 nm missed the measured one by 4 percentage points in the median, but by 19 to 28 in copper, TiN and AuAl₂, and in an earlier test by 38 in VN."}, "notes": ["The spectrum is that of independent particles, without local fields or spin–orbit coupling. The free electrons' damping isn't calculated, but taken as 0.1 eV. The transitions between bands are smeared by 0.1 eV, and their lifetimes, which would smooth peaks and dips, are left out.", "A reflectance is a flat surface's at normal incidence, and the colour is that of its mirror reflection in daylight. They and ε are means over polarisations. The film is free-standing and has that mean ε, and the sunlight is AM1.5G. The sphere is far smaller than the wavelength, and a value for a range is a mean over photon energy.", "The 4f electrons of Nd are held in the core, so every transition from or to them is missing.", "The lowest plasmon is taken as the first energy at which ε₁ rises through zero with an ε₂ under 2, or under 5 if that zero is sharp. The strongest peak of energy loss can lie far higher. Over 8 eV ε₁ often grazes zero, so the plasmon can be many eV wide, and another zero could have counted. Its energy hasn't been tested against measurement.", "The remaining notes are on the crystal's structure and ground state.", "Nd is calculated as trivalent, with its 4f electrons held in the core, so their moment and levels are left out. Its PAW file is pslibrary's, regenerated with an added f projector that was set by agreement with VASP."], "values": {"unscreened_plasma_energy_of_free_electrons_eV": 4.48, "least_unscreened_plasma_energy_over_polarisations_eV": 3.52, "polarisation_of_plasmon_and_onset": "along c", "lowest_plasmon_eV": 15.82, "interband_onset_eV": null, "reflectance_percent": {"450 nm": 47, "550 nm": 46, "633 nm": 49, "650 nm": 49}, "permittivity_at_633_nm": {"ε1": 2.3, "ε2": 17}, "interband_ε2": {"0.5 eV": 45, "0.75 eV": 26, "1 eV": 20, "1.25 eV": 20, "1.5 eV": 19, "2 eV": 16, "3 eV": 13, "5 eV": 11}, "colour_CIELAB": {"L*": 74, "a*": 1, "b*": 0, "C*": 1}, "sunlight_absorbed_by_an_opaque_piece_percent": 46, "daylight_through_a_10_nm_film_percent": 28, "width_of_hyperbolic_range_eV": 0.0, "absorption_of_a_small_sphere_in_water_um2_per_um3": {"400 to 700 nm": 15, "700 to 1350 nm": 6.7}, "mean_interband_ε2_from_800_to_2500_nm": 24}, "structure": {"cell": {"a": 4.234, "b": 16.687, "c": 4.197}, "sites": [["Nd", "4c", 0, 0.1084, 0.25], ["Ni", "4c", 0, 0.3178, 0.25], ["Ge", "4c", 0, 0.4571, 0.25], ["Ge", "4c", 0, 0.7496, 0.25]], "relaxed_in": "r²SCAN", "starting_structure": "a calculated one from the Materials Project"}, "ground_state": {"method": "r²SCAN", "program": "our DFT code", "energy_above_hull_meV_per_atom": 0, "magnetic_order_without_4f_moments": "none"}, "notes_on_the_results": {"notes": ["The free electrons' plasma energy is 4.48 eV (4.8 along a, 3.5 along b and 5.0 along c). The plasmon is given for light polarised along c, where the crystal conducts best. That polarisation's ε₁ first rises through zero at 1.96 eV, but with an ε₂ of 16 that is too damped to count as a plasmon. The lowest zero that is sharp, or has little loss, is the plasmon at 15.82 eV.", "For light polarised along c, the ε₂ of the transitions between bands is already over 1 at 0.3 eV, the lowest energy that is looked at, so no onset is given. A clear window, in which it stays under 1 just above the plasmon, is looked for only where the plasmon lies under 5 eV.", "At 633 nm, depending on the polarisation, it reflects 45% along a, 51% along b and 50% along c, a contrast of 6 points.", "The absorption of a small sphere of it in water has no strong, clear peak between 0.5 and 5 eV, but rises to 48 μm² per μm³ by 5 eV. The sphere's plasmon needs ε₁ near −3.5 and a small ε₂.", "From 3.68 eV to 4.67 eV, ε₁ is negative for one polarisation and positive for another, and that is the widest of several such stretches. But to count as hyperbolic it has to be larger in size than ε₂ in both, and no such range is 0.05 eV wide. Within that stretch it comes nearest at 4.36 eV, where ε is 2.5 + 12i along a, −2.2 + 10i along b and −0.26 + 13i along c."]}, "run_times": {"this_property": ["Our DFT code, r²SCAN single point with independent-particle optics (8 atoms, 448 k-points, 64 empty bands): 21 min on 4 vCPUs (AMD EPYC)."]}}